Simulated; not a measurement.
{"formula": "Ca7TiN6", "space_group": "Ibam", "property": "elastic stiffness", "method": {"name": "r²SCAN, from the stresses under strains of about 1% with the atoms relaxed, at 0 K", "program": "dft", "known_error": "In our tests of r²SCAN on semiconductors and insulators without moments, the bulk modulus was typically 6% from the measured one (167 crystals), and the shear modulus 4%, mostly too high (57)."}, "notes": ["The constants are the independent ones, in Voigt's notation, with x along a and y in the plane of a and b.", "The first three moduli are a polycrystal's, as Hill's means of Reuss's and Voigt's bounds, and they give the sound speeds and the Debye temperature. The hydrostatic bulk modulus is a single crystal's, in the limit of zero pressure. The minimum conductivity is Cahill's estimate of what vibrations alone would carry in the same solid fully disordered, at high temperature, and isn't the crystal's.", "An elastically stable crystal can still have unstable vibrations.", "The remaining notes are on the crystal's structure and ground state.", "The gap in r²SCAN is typically 20 to 30% too narrow, by our tests."], "values": {"bulk_modulus_GPa": 91.4, "shear_modulus_GPa": 49.3, "young_modulus_GPa": 125, "poisson_ratio": 0.27, "elastically_stable": true, "elastic_constants_GPa": {"C11": 198, "C12": 47.6, "C13": 53.7, "C22": 175, "C23": 65.2, "C33": 126, "C44": 51.8, "C55": 42.5, "C66": 46.8}, "density_g_per_cm3": 2.99, "hydrostatic_bulk_modulus_GPa": 90.3, "bulk_modulus_bounds_GPa": [90.3, 92.5], "shear_modulus_bounds_GPa": [48.1, 50.4], "universal_anisotropy_index": 0.26, "bulk_over_shear_modulus": 1.85, "young_moduli_along_x_y_z_GPa": [173, 139, 94.5], "linear_compressibilities_along_x_y_z_per_TPa": [2.93, 2.99, 5.15], "longitudinal_sound_speed_km_per_s": 7.25, "transverse_sound_speed_km_per_s": 4.06, "mean_sound_speed_km_per_s": 4.52, "debye_temperature_K": 530, "minimum_lattice_thermal_conductivity_W_per_m_K": 1.3}, "structure": {"cell": {"a": 6.293, "b": 11.444, "c": 12.722}, "sites": [["Ca", "4a", 0, 0, 0.25], ["Ca", "8j", 0.2212, 0.0454, 0], ["Ca", "16k", 0.1264, 0.2779, 0.1258], ["Ti", "4b", 0.5, 0, 0.25], ["N", "8j", 0.1115, 0.8429, 0], ["N", "16k", 0.189, 0.3948, 0.3236]], "relaxed_in": "r²SCAN", "starting_structure": "a calculated one from the Materials Project"}, "ground_state": {"method": "r²SCAN", "program": "dft", "energy_above_hull_meV_per_atom": 27, "magnetic_order": "none"}, "run_times": {"this_property": ["r²SCAN relaxation in a fixed cell for the elastic constants, 7 runs (28 atoms, 45 k-points): from 16 s (1 step) to 91 s (4 steps) on 4 vCPUs, summing to 7.6 min."]}}